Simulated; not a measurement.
{"formula": "CoIr3Ga4", "space_group": "I4/mmm", "property": "altermagnetism and spin splitting", "method": {"name": "r²SCAN", "program": "dft", "known_error": "Its classing of a given order agreed with a second analysis for all 137 antiferromagnets in our tests, so it is as sure as the calculated order and structure."}, "notes": ["In the calculated order, spins are opposed in all of the Co–Co pairs at 4.21 Å and in none at 5.95 Å. The real crystal's pattern can be another.", "The values leave out spin–orbit coupling.", "The remaining notes are on the crystal's structure and ground state.", "r²SCAN puts the magnetic metals Cr, Fe and Co too low in energy beside many of their compounds, so one that has been made can seem unstable, most of all where that element is among its competing phases.", "r²SCAN can give a metal moments that are too large, or that the real one lacks, and can choose the wrong order."], "structure": {"cell": {"a": 4.208, "c": 12.173}, "sites": [["Co", "2a", 0, 0, 0], ["Ir", "2b", 0, 0, 0.5], ["Ir", "4e", 0, 0, 0.2478], ["Ga", "8g", 0, 0.5, 0.1214]], "relaxed_in": "r²SCAN", "starting_structure": "a calculated one from the Alexandria database"}, "values": {"is_altermagnet": false, "largest_spin_moment_within_a_sphere_μB": 1.34}, "ground_state": {"method": "r²SCAN", "program": "dft", "energy_above_hull_meV_per_atom": 35, "magnetic_order": "antiferromagnetic"}, "notes_on_the_results": {"notes": ["It isn't an altermagnet, since a translation takes one spin's atoms to the other's, which makes the two spins' bands the same at every k-point. None of the orders that were searched is one."]}}